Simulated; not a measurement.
{"title": "Selective deposition: H₂ [hydrogen] on what Mo(NMe₂)₄ [tetrakis(dimethylamido)molybdenum] leaves on amorphous WO₃ with 4.1 OH per nm² (a model of tungsten's native oxide)", "notation": "A star marks what is bound to the surface. NMe₂ is dimethylamido. Where an atom is called the face's, it may be the fragment's.", "series": [{"series": "Selective deposition: H₂ [hydrogen] on what Mo(NMe₂)₄ [tetrakis(dimethylamido)molybdenum] leaves on each surface", "what_changes": "the surface"}, {"series": "Selective deposition: H₂ [hydrogen] on what each precursor leaves on amorphous WO₃ with 4.1 OH per nm² (a model of tungsten's native oxide)", "what_changes": "the precursor"}, {"series": "Selective deposition: each co-reactant on what Mo(NMe₂)₄ [tetrakis(dimethylamido)molybdenum] leaves on amorphous WO₃ with 4.1 OH per nm² (a model of tungsten's native oxide)", "what_changes": "the co-reactant"}], "method": {"slab": "The slab is a free film of fixed area, which a learned potential quenched from the melt, gave three split water molecules on top, and annealed. r²SCAN+rVV10 then relaxed it, and found no lower form in three anneals of 2 ps from 700 K. Its lower part is held, and its back is bare. It carries the product of the fastest first reaction that was found, O–H* + Mo(NMe₂)₄ → O–Mo(NMe₂)₃* + HNMe₂. For this record DFT relaxed all but the 41 held atoms of the slab's 132 (MoW₂₄C₆H₂₃N₃O₇₅), in a periodic cell of 13.00 by 13.00 Å at 120° (1.46 nm²) that is 32.5 Å high.", "dft": "Plane-wave PAW DFT, with a cutoff of 540 eV (around which the plane waves fade out), the Γ point alone, Gaussian smearing of 0.01 eV and a dipole correction. Each gas is one molecule in a box, at the same cutoff. Structures were converged on r²SCAN+rVV10's own forces, to 0.03 eV/Å unless a doubt says otherwise, by our optimiser, in which a learned potential only chooses the next point. Each energy is then a single point with a search for lower electronic states, magnetic ones included. The values in HSE06-D3(BJ), optB88-vdW and rev-vdW-DF2 are such single points on r²SCAN+rVV10's structures, and not those methods' own minima or saddles. The values on a finer k-mesh are single points on the same structures. ωB97M-V was run only where r²SCAN+rVV10 gives the slab a gap of over 1.2 eV in all the states concerned.", "search_for_poses": "The bound state is the lowest unreacted one that the searches for reactions met, so only places near the reacting sites were tried.", "search_for_reactions": "The sorts of reaction were chosen by rule, from the molecule's groups and the face's sites. Each was searched with the potential PET-MAD (PET-MAD-S 1.6, learned from r²SCAN without spin), with D3(BJ) added, from many docked starts at a few sites of each kind, by climbing from half-made bonds and by driving them. A second search with a learned potential proposed further paths. DFT followed the likeliest paths of the likeliest sorts, going by their tops and by how firmly their products are held. A product is its own path's, and a lower one may lie at another site. A saddle has a negative curvature in DFT, and was followed down on both sides. No barrier was searched for between the gas, the bound state and a path's own start. A lower path, or another reaction altogether, may exist.", "states": "All of these are r²SCAN+rVV10's, unless a key names another method. An atom's number is its place in the cell, and a bonded neighbour is any atom within about 1.3 times the sum of the covalent radii, which at a saddle can be a mere contact. Energies count from the surface before the step, with any arriving gas far away. An imaginary wavenumber is from DFT's curvature along a direction that the optimiser's model gave, so its size is a lower limit. Atoms' moments are Hirshfeld's. A slab's gap and edges are those of the whole thin slab at its k-points, surface states and underside included, so they aren't the material's own. Where a molecule has no bound empty level, its LUMO is a state of its box. The dipole is the whole cell's, and is positive where its positive end is on top. Lists of vibrations hold the other atoms still, and so can give a smaller imaginary one. Positions are those of the molecule and the atoms that hold it, with the vacuum along +z."}, "known_errors": ["This method's transition states missed our check against measurements: r²SCAN+rVV10 put 18 of 19, mostly of small molecules on silicon and metals, lower against the gas than experiments do, and was off by 0.38 eV on average (76% of their mean size, or 3.7 decades in a rate at 250 °C), and rev-vdW-DF2 by 0.30 eV (59%). A second check judged r²SCAN+rVV10's mean errors by pass marks that we fixed beforehand. Its measurements are mostly of small molecules, and its desorptions mostly of weakly bound ones, near 200 K. The 55 free-energy barriers to desorption from metals were 22% off, mostly too high, which passes, but is no better than guessing one value for all (rev-vdW-DF2 was 30% off, mostly too low, and misses). Without Au and Ag r²SCAN+rVV10's error is 32%, which would miss. The 31 on bare oxides and graphite were 18% off, which passes (rev-vdW-DF2 was 29% off, and misses). The 20 prefactors of desorption were 1.5 decades off, mostly too high, which only just passes, but is no better than guessing one value for all. The 16 free-energy barriers to a first reaction on metals were 26% off, mostly too low, which misses (rev-vdW-DF2 was 26% off, mostly too low, and misses). The 14 free-energy barriers to a layer's decomposition on metals were 51% off, mostly too high, which misses, and is no better than guessing one value for all (rev-vdW-DF2 was 50% off, and misses). The worst was four times too high, in a perfect layer that left its fragments no free site, and 3 more layers gave no value. The 10 chances that a precursor reacts at a collision were 4.2 decades off, too high in 8, which misses, and is no better than guessing one value for all (rev-vdW-DF2 was 4.0 decades off, too high in 8, and misses). About half of those references are our estimates from the dose that saturates a face, whereas the calculation is for its best site. The 12 chances that H₂ or CH₄ reacts at a collision with a metal were 1.6 decades off, too high in 12, which passes (rev-vdW-DF2 was 1.0 decades off, too high in 10, and passes). The 43 full layers' densities were 27% off, which misses. On metals the outcome was right for 42 of 43 molecules that react on heating, and 18 of 27 that leave whole, which misses. Another 5 of its slowest cases hadn't ended. No rate was checked for a precursor of Mo, Ru or Hf, on a native oxide, or for any precursor on a layer.", "In r²SCAN+rVV10, 39 bound states moved by 0.02 eV on average (1% of the binding), and by 0.2 eV at most. The tops of 34 fastest reactions moved by 0.11 eV (11% of the barrier): four were lower by 0.1 to 0.5 eV, and three were higher, the worst by 0.8 and 1.2 eV. Once a slower reaction's top fell by 0.5 eV, which made it the fastest. Both searches share their potentials and their rules for sites, so they can miss the same path.", "Outside the rates, energies are electronic ones, extrapolated to no smearing, with no zero-point, thermal or entropy terms and no spin–orbit coupling. They hold for this slab and coverage, and the slab's size wasn't varied for this case.", "The face is one ideal slab, without steps, defects or impurities other than any that its description names, and it carries one such molecule in each cell.", "These are calculated steps on ideal slabs, and no forecast of whether or where a film grows, even where the methods agree. A rule that we built on such steps called 22 of 50 published cases of selective deposition rightly (44%), where always saying “no selectivity” gets 25."], "doubts": ["This is one patch of 1.5 nm² of one glass, whose sites differ from each other and from other patches'. All of its W is W(VI), where a real native oxide has lower oxides and the metal beneath it, which can take or give electrons.", "The fragment is taken as given. By r²SCAN+rVV10 at 250 °C and 10 Pa it forms at 10^4.1 s⁻¹ for each site. That first reaction has doubts of its own.", "Some of these results are doubtful; see the notes after them."], "binding": {"value": {"quantity": "adsorption energy, which is negative where it binds. With its sign turned it's the barrier to desorption, if none lies in the way of adsorption", "eV": {"r²SCAN+rVV10": -0.09, "HSE06-D3(BJ)": -0.1, "optB88-vdW": -0.1, "rev-vdW-DF2": -0.07, "r²SCAN+rVV10 on a finer k-mesh": -0.09}, "agreement": "The slab's 4 methods with dispersion agree on the sign, and span 0.03 eV, about a value near zero."}, "held_by": "no bond or hydrogen bond, going by distances", "shortest_distances_Å": {"its H to the face's W": 3.48}, "states": {"the surface alone": {"bonded_neighbours_Å": {"W29": "O74 1.71, O63 1.77, O26 1.81, O18 1.83", "O74": "W29 1.71"}, "bader_charges_e": {"W29": 2.97, "O74": -0.9}, "moments_muB": {"cell": 0.0, "Mo105": -0.44, "W17": 0.35}, "gap_eV": {"r²SCAN+rVV10": 0.57, "HSE06-D3(BJ)": 1.28}, "band_edges_from_the_vacuum_eV": {"r²SCAN+rVV10": {"highest_filled": -3.72, "lowest_empty": -3.15}, "HSE06-D3(BJ)": {"highest_filled": -4.16, "lowest_empty": -2.89}}, "dipole_e_Å": 2.16}, "the free molecule": {"bonded_neighbours_Å": {"H133": "H134 0.74"}, "bader_charges_e": {"H133": 0.0}, "homo_lumo_gap_eV": {"r²SCAN+rVV10": 10.91, "HSE06-D3(BJ)": 11.49}}, "the bound molecule": {"bonded_neighbours_Å": {"W29": "O74 1.71, O63 1.77, O26 1.81, O18 1.83", "O74": "W29 1.71", "H133": "H134 0.74"}, "bader_charges_e": {"W29": 2.97, "O74": -0.9, "H133": 0.01, "sum over the atoms from the gas": 0.0}, "moments_muB": {"cell": 0.0, "Mo105": -0.46, "W17": 0.37}, "gap_eV": {"r²SCAN+rVV10": 0.57, "HSE06-D3(BJ)": 1.28}, "dipole_e_Å": 2.16}}, "vibrations": {"method": "r²SCAN+rVV10, harmonic, with imaginary wavenumbers written as negative", "moving_atoms": "H2", "zero_point_energy_less_the_reactants_eV": 0.05, "wavenumbers_per_cm": [4385, 223, 198, 165, 129, 86]}, "positions_Å": "O18 13.22 -0.82 16.10; O26 15.80 -0.36 14.55; W29 14.87 -1.48 15.64; O63 14.72 -3.07 14.87; O74 15.74 -1.68 17.09; H133 14.61 0.34 18.60; H134 14.06 0.84 18.58"}, "notes_on_the_binding": ["HSE06-D3(BJ)'s values are less sure, since the program warned of the surface alone and the bound molecule (dispersion reference change)."], "reactions": [{"sort": "transfer of its hydrogen to the fragment's NMe₂", "equation": "Mo(NMe₂)₃* + H₂ → MoH(NMe₂)₂* + HNMe₂", "reacting_bonds": {"where_the_path's_search_began": "at the grafted Mo, with the molecule's hydrogen going straight to the NMe₂", "bonds_to_form": ["H134–N107", "Mo105–H133"], "bonds_to_break": ["H133–H134"], "bonds_free_to_break_or_stay": ["Mo105–N107"]}, "outcome": "One saddle was found on the path.", "values": [{"quantity": "barrier, from the bound molecule to the highest saddle", "eV": {"r²SCAN+rVV10": 0.93, "HSE06-D3(BJ)": 1.03, "optB88-vdW": 1.01, "rev-vdW-DF2": 0.94, "r²SCAN+rVV10 on a finer k-mesh": 0.93}, "agreement": "The slab's 4 methods with dispersion span 0.10 eV, or 11% of r²SCAN+rVV10's value."}, {"quantity": "energy of the highest saddle, from the reactants apart", "eV": {"r²SCAN+rVV10": 0.85, "HSE06-D3(BJ)": 0.93, "optB88-vdW": 0.91, "rev-vdW-DF2": 0.87, "r²SCAN+rVV10 on a finer k-mesh": 0.85}, "agreement": "The slab's 4 methods with dispersion agree on the sign, and span 0.08 eV, or 9% of r²SCAN+rVV10's value."}, {"quantity": "reaction energy with all the products on the surface, from the reactants apart", "eV": {"r²SCAN+rVV10": -0.19, "HSE06-D3(BJ)": -0.25, "optB88-vdW": -0.13, "rev-vdW-DF2": -0.1, "r²SCAN+rVV10 on a finer k-mesh": -0.19}, "agreement": "The slab's 4 methods with dispersion agree on the sign, and span 0.15 eV, or 79% of r²SCAN+rVV10's value."}, {"quantity": "reaction energy with the by-product in the gas, from the reactants apart", "eV": {"r²SCAN+rVV10": 0.93, "HSE06-D3(BJ)": 0.77, "optB88-vdW": 1.16, "rev-vdW-DF2": 1.09, "r²SCAN+rVV10 on a finer k-mesh": 0.93}, "agreement": "The slab's 4 methods with dispersion agree on the sign, and span 0.39 eV, or 42% of r²SCAN+rVV10's value."}, {"quantity": "desorption energy of the by-product, which includes the surface's relaxation afterwards, with no barrier searched for", "eV": {"r²SCAN+rVV10": 1.12, "HSE06-D3(BJ)": 1.03, "optB88-vdW": 1.29, "rev-vdW-DF2": 1.19, "r²SCAN+rVV10 on a finer k-mesh": 1.12}, "agreement": "The slab's 4 methods with dispersion agree on the sign, and span 0.26 eV, or 23% of r²SCAN+rVV10's value."}], "notes": ["HSE06-D3(BJ)'s values are less sure, since the program warned of the surface before the step, the saddle, the path's end, the adsorbed complex and the surface after the step (dispersion reference change)."], "states": [{"state": "the path's start", "is": "a minimum", "energy_eV": 0.12, "lengths_Å": {"H134–N107": 2.38, "Mo105–H133": 1.86, "H133–H134": 0.85, "Mo105–N107": 1.95}, "other_bonds_since_the_reactants": "Mo105–H134 formed"}, {"state": "the saddle", "is": "a saddle", "energy_eV": 0.85, "lengths_Å": {"H134–N107": 1.38, "Mo105–H133": 1.91, "H133–H134": 1.01, "Mo105–N107": 2.06}, "angles_deg": {"H133–H134–N107": 146, "Mo105–N107–H134": 64, "H134–H133–Mo105": 75, "N107–Mo105–H133": 70}, "imaginary_wavenumber_per_cm": 1240, "bonded_neighbours_Å": {"Mo105": "N125 1.88, N116 1.91, N107 2.06, H134 1.91, H133 1.91, O55 1.96, C124 2.62", "N107": "C106 1.45, C108 1.46, Mo105 2.06", "H133": "Mo105 1.91", "H134": "Mo105 1.91"}, "bader_charges_e": {"Mo105": 2.01, "N107": -1.18, "H133": -0.35, "H134": 0.28}, "gap_eV": {"r²SCAN+rVV10": 0.56, "HSE06-D3(BJ)": 1.19}, "dipole_e_Å": 1.85}, {"state": "the path's end", "is": "a minimum", "energy_eV": -0.19, "lengths_Å": {"H134–N107": 1.01, "Mo105–H133": 1.74, "H133–H134": 2.09, "Mo105–N107": 2.27}, "bonded_neighbours_Å": {"Mo105": "H133 1.74, N125 1.86, N116 1.91, N107 2.27, O55 1.98, C124 2.66", "N107": "H134 1.01, C106 1.48, C108 1.48, Mo105 2.27", "H133": "Mo105 1.74", "H134": "N107 1.01"}, "bader_charges_e": {"Mo105": 1.96, "N107": -1.09, "H133": -0.41, "H134": 0.39}, "moments_muB": {"cell": 0.0, "Mo105": -0.31, "W17": 0.2}, "gap_eV": {"r²SCAN+rVV10": 0.33, "HSE06-D3(BJ)": 0.89}, "dipole_e_Å": 1.92}, {"state": "the surface after the step", "is": "a minimum", "lengths_Å": {"Mo105–H133": 1.7}, "bonded_neighbours_Å": {"Mo105": "H133 1.70, O55 1.85, N125 1.87, N116 1.88", "H133": "Mo105 1.70"}, "bader_charges_e": {"Mo105": 2.01, "H133": -0.34}, "moments_muB": {"cell": 0.0, "Mo105": -0.74, "W17": 0.5}, "gap_eV": {"r²SCAN+rVV10": 0.46, "HSE06-D3(BJ)": 1.18}, "band_edges_from_the_vacuum_eV": {"r²SCAN+rVV10": {"highest_filled": -4.15, "lowest_empty": -3.69}, "HSE06-D3(BJ)": {"highest_filled": -4.56, "lowest_empty": -3.39}}, "dipole_e_Å": 1.73}, {"state": "the leaving gas", "is": "a molecule of C₂H₇N", "lengths_Å": {"H134–N107": 1.01}, "bonded_neighbours_Å": {"N107": "H134 1.01, C108 1.45, C106 1.45", "H134": "N107 1.01"}, "bader_charges_e": {"N107": -1.03, "H134": 0.34}, "homo_lumo_gap_eV": {"r²SCAN+rVV10": 5.15, "HSE06-D3(BJ)": 5.6}}], "vibrations_at_its_top": {"method": "r²SCAN+rVV10, harmonic, with imaginary wavenumbers written as negative", "moving_atoms": "C2H8MoN", "zero_point_energy_less_the_reactants_eV": 0.12, "wavenumbers_per_cm": [3112, 3079, 3064, 3035, 2985, 2971, 1827, 1738, 1509, 1487, 1473, 1462, 1445, 1427, 1300, 1254, 1169, 1139, 1090, 1063, 999, 907, 608, 534, 351, 335, 311, 266, 240, 204, 191, 173, 99, 84, 77, -1241]}, "positions_Å": {"the saddle": "O55 11.38 0.63 17.36; Mo105 11.13 -0.10 19.16; C106 8.03 -0.24 19.13; N107 9.20 0.60 19.34; C108 9.00 2.01 18.99; H109 8.19 -1.21 19.61; H110 7.85 -0.41 18.07; H111 7.14 0.23 19.57; H112 8.19 2.44 19.59; H113 9.91 2.58 19.17; H114 8.75 2.11 17.93; N116 12.38 1.08 20.00; C124 10.81 -2.53 18.22; N125 11.87 -1.80 18.89; H133 10.42 -0.59 20.86; H134 9.77 0.09 20.49", "the surface after the step": "O55 11.47 0.66 17.39; Mo105 12.36 0.11 18.92; N116 13.82 1.28 19.07; N125 12.45 -1.76 19.01; H133 11.50 0.44 20.34"}}], "rates": {"about": "Rates are by transition-state theory, from each named method's energies on r²SCAN+rVV10's structures, with a value for each temperature. The spread is the range of the methods' logarithms. rev-vdW-DF2 and optB88-vdW are close kin, so their agreement shows little. Gases are ideal, with their translation, rigid rotation, symmetry number and spin. Calculated vibrations are r²SCAN+rVV10's harmonic ones, of the whole molecule and of the surface's light atoms that it engages. A small imaginary one counts as real, and any under 50 cm⁻¹ is raised to that. Every site is taken to cover 0.2 nm², to match the calculated one, to ignore its neighbours and to trap each molecule that strikes it while it's empty. Desorption follows from that by detailed balance. “At once” marks a constant over kT/h, about 10¹³ s⁻¹, where this theory fails and no spread is given. A reaction's rate is how fast an unreacted site is converted for good, if that were its only reaction. A product can fall back until its by-product leaves, or until a further step uses it up, which is assumed to take a second. Only the time that a site spends unreacted is counted, so a rate can exceed that step's. The rate includes the wait for a molecule, so it can't exceed the collisions, and methods that all reach that limit may still differ on the barrier. Tunnelling, other conformers and a weakly bound molecule's free gliding are left out, so the spread isn't the whole error. These are single steps on an ideal face, and not rates of growth.", "celsius": [150, 250, 350, 450], "gas_pressure_Pa": 10, "log10_collisions_with_a_site_per_second": [5.3, 5.2, 5.2, 5.1], "the_whole_molecule": {"vibrations": "calculated", "entropy_of_adsorption_J_per_mol_K_at_250_C_and_1_bar": -69, "desorption": {"log10_prefactor_per_second_at_250_C": 12.6, "arrhenius_activation_energy_eV_at_250_C": {"optB88-vdW": 0.01, "HSE06-D3(BJ)": 0.01}, "log10_rate_constant_per_second": {"r²SCAN+rVV10": [12.6, 12.6, 12.6, 12.6], "rev-vdW-DF2": [12.8, 12.8, 12.7, 12.7], "optB88-vdW": [12.4, 12.5, 12.5, 12.5], "HSE06-D3(BJ)": [12.4, 12.4, 12.5, 12.4], "spread": [0.4, 0.4, 0.2, 0.3]}}, "log10_share_of_sites_taken_if_it_did_not_react": {"r²SCAN+rVV10": [-7.3, -7.4, -7.4, -7.4], "rev-vdW-DF2": [-7.5, -7.6, -7.6, -7.5], "optB88-vdW": [-7.2, -7.3, -7.3, -7.3], "HSE06-D3(BJ)": [-7.1, -7.2, -7.3, -7.3], "spread": [0.4, 0.4, 0.3, 0.2]}}, "reactions": [{"equation": "Mo(NMe₂)₃* + H₂ → MoH(NMe₂)₂* + HNMe₂", "vibrations": "calculated", "over_its_transition_state_from_the_bound_molecule": {"log10_prefactor_per_second_at_250_C": 9.9, "arrhenius_activation_energy_eV_at_250_C": {"r²SCAN+rVV10": 0.91, "rev-vdW-DF2": 0.91, "optB88-vdW": 0.98, "HSE06-D3(BJ)": 1.01}, "log10_rate_constant_per_second": {"r²SCAN+rVV10": [-1.0, 1.1, 2.5, 3.5], "rev-vdW-DF2": [-1.0, 1.1, 2.5, 3.5], "optB88-vdW": [-1.8, 0.4, 1.9, 3.0], "HSE06-D3(BJ)": [-2.2, 0.2, 1.7, 2.8], "spread": [1.2, 0.9, 0.8, 0.7]}}, "log10_reverse_rate_constant_per_second": {"r²SCAN+rVV10": [2.7, 4.7, 6.0, 7.0], "rev-vdW-DF2": [3.5, 5.3, 6.6, 7.5], "optB88-vdW": [2.6, 4.7, 6.0, 7.0], "HSE06-D3(BJ)": [0.9, 3.3, 4.9, 6.0], "spread": [2.6, 2.0, 1.7, 1.5]}, "desorption_of_its_by_product": {"log10_prefactor_per_second_at_250_C": 17.3, "arrhenius_activation_energy_eV_at_250_C": {"r²SCAN+rVV10": 0.97, "rev-vdW-DF2": 1.05, "optB88-vdW": 1.14, "HSE06-D3(BJ)": 0.88}, "log10_rate_constant_per_second": {"r²SCAN+rVV10": [5.7, 8.0, 9.4, 10.5], "rev-vdW-DF2": [4.8, 7.2, 8.9, 10.0], "optB88-vdW": [3.7, 6.3, 8.1, 9.3], "HSE06-D3(BJ)": [6.9, 8.9, 10.2, 11.2], "spread": [3.2, 2.6, 2.1, 1.9]}}, "log10_chance_that_a_colliding_molecule_reacts_before_it_leaves": {"r²SCAN+rVV10": [-13.6, -11.5, -10.1, -9.1], "rev-vdW-DF2": [-13.8, -11.7, -10.3, -9.2], "optB88-vdW": [-14.3, -12.1, -10.6, -9.5], "HSE06-D3(BJ)": [-14.6, -12.3, -10.8, -9.6], "spread": [1.0, 0.8, 0.7, 0.5]}, "log10_rate_per_site_per_second": {"r²SCAN+rVV10": [-8.3, -6.3, -4.9, -3.9], "rev-vdW-DF2": [-8.6, -6.5, -5.1, -4.1], "optB88-vdW": [-9.1, -6.9, -5.4, -4.3], "HSE06-D3(BJ)": [-9.3, -7.1, -5.6, -4.5], "spread": [1.0, 0.8, 0.7, 0.6]}}]}, "notes_on_the_results": {"doubts": ["D3's coefficients for W switch near these structures, by a step of about 0.11 eV for each such atom, so HSE06-D3(BJ)'s values are less sure."]}, "run_times": ["r²SCAN+rVV10 relaxation, with the learned potential PET-MAD choosing the steps, 6 runs (124 to 134 atoms): 492 to 1,006 s each on 16 vCPUs (AMD EPYC, Intel Xeon).", "r²SCAN+rVV10 single point, with a search for lower electronic states, 10 runs (124 to 134 atoms): 156 to 1,897 s each on 16 vCPUs (AMD EPYC, Intel Xeon).", "r²SCAN+rVV10 relaxation of a molecule in the DFT code, with the learned potential PET-MAD choosing the steps, 2 runs (2 to 10 atoms): 13 to 41 s each on 8 vCPUs (AMD EPYC, Intel Xeon).", "r²SCAN+rVV10 single point of a molecule in the DFT code, with a search for lower electronic states, 4 runs (2 to 10 atoms): 18 to 64 s each on 8 vCPUs (AMD EPYC, Intel Xeon).", "search for the step's paths with the learned potential PET-MAD and D3(BJ) (134 atoms): 2,610 s on 16 vCPUs (AMD EPYC).", "first guesses at the step's saddles with the learned potential PET-MAD and D3(BJ) (134 atoms): 585 s on 16 vCPUs (AMD EPYC).", "searches for saddles and their ends with a learned potential, and not DFT, 3 runs (134 atoms): 46 to 238 s each on one shared H100.", "turning groups about their bonds, with no energies: 4 s on 4 vCPUs (AMD EPYC).", "checks of the proposed structures with the learned potential PET-MAD and D3(BJ) (134 atoms): 668 s on 8 vCPUs (Intel Xeon).", "r²SCAN+rVV10 search for saddles and their ends in the DFT code, with the learned potential PET-MAD choosing the steps (134 atoms): 5,115 s on 32 vCPUs (AMD EPYC).", "anneals by molecular dynamics, and relaxations with a learned potential, and not DFT (124 atoms): 54 s on one shared H100.", "rev-vdW-DF2 single point of a molecule in the DFT code, with a search for lower electronic states, 2 runs (2 to 10 atoms): 10 to 19 s each on 8 vCPUs (AMD EPYC).", "optB88-vdW single point of a molecule in the DFT code, with a search for lower electronic states, 2 runs (2 to 10 atoms): 10 to 22 s each on 8 vCPUs (AMD EPYC).", "HSE06-D3(BJ) single point of a molecule in the DFT code, with a search for lower electronic states, 2 runs (2 to 10 atoms): 9 to 23 s each on 8 vCPUs (AMD EPYC).", "rev-vdW-DF2 single point, with a search for lower electronic states (132 atoms): 343 s on 16 vCPUs (Intel Xeon).", "optB88-vdW single point, with a search for lower electronic states (132 atoms): 182 s on 16 vCPUs (AMD EPYC).", "HSE06-D3(BJ) single point, with a search for lower electronic states (132 atoms): 1,100 s on 16 vCPUs (Intel Xeon).", "rev-vdW-DF2 single points on 4 structures in the DFT code, with a search for lower electronic states (134 atoms): 1,801 s on 16 vCPUs (Intel Xeon).", "optB88-vdW single points on 4 structures in the DFT code, with a search for lower electronic states (134 atoms): 1,593 s on 16 vCPUs (Intel Xeon).", "HSE06-D3(BJ) single points on 4 structures in the DFT code, with a search for lower electronic states (134 atoms): 9,915 s on 16 vCPUs (Intel Xeon).", "r²SCAN+rVV10 single points on 4 structures in the DFT code, with a search for lower electronic states (134 atoms): 5,562 s on 16 vCPUs (Intel Xeon).", "r²SCAN+rVV10 force constants by finite differences in the DFT code, 6 runs (124 to 134 atoms): 270 to 6,755 s each on 16 vCPUs (AMD EPYC, Intel Xeon).", "r²SCAN+rVV10 force constants by finite differences in the DFT code, 2 runs (2 to 10 atoms): 25 to 679 s each on 8 vCPUs (AMD EPYC, Intel Xeon)."]}